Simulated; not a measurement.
{"formula": "GaAs", "space_group": "Pa-3", "property": "optical response and colour of a metal", "method": {"name": "r²SCAN", "program": "dft", "known_error": "In our tests on 21 metals, its reflectance near 633 nm missed the measured one by 4 percentage points in the median, but by 19 to 28 in copper, TiN and AuAl₂, and in an earlier test by 38 in VN."}, "notes": ["The spectrum is that of independent particles, without local fields or spin–orbit coupling. The free electrons' damping isn't calculated, but taken as 0.1 eV. The transitions between bands are smeared by 0.1 eV, and their lifetimes, which would smooth peaks and dips, are left out.", "A reflectance is a flat surface's at normal incidence, and the colour is that of its mirror reflection in daylight. They and ε are means over polarisations. The film is free-standing and has that mean ε, and the sunlight is AM1.5G. The sphere is far smaller than the wavelength, and a value for a range is a mean over photon energy."], "caution": "Some of these results are doubtful; see the notes after them.", "structure": {"cell": {"a": 6.961}, "sites": [["Ga", "8c", 0.1573, 0.1573, 0.1573], ["As", "8c", 0.3574, 0.3574, 0.3574]], "relaxed_in": "r²SCAN", "starting_structure": "a calculated one from the Open Quantum Materials Database"}, "values": {"unscreened_plasma_energy_of_free_electrons_eV": null, "lowest_plasmon_eV": null, "interband_onset_eV": null, "reflectance_percent": {"450 nm": 50, "550 nm": 47, "633 nm": 44, "650 nm": 44}, "permittivity_at_633_nm": {"ε1": 23, "ε2": 7.0}, "interband_ε2": {"0.5 eV": 3.6, "0.75 eV": 3.0, "1 eV": 2.7, "1.25 eV": 2.9, "1.5 eV": 3.8, "2 eV": 7.9, "3 eV": 21, "5 eV": 15}, "colour_CIELAB": {"L*": 74, "a*": 0, "b*": -3, "C*": 3}, "sunlight_absorbed_by_an_opaque_piece_percent": 57, "daylight_through_a_10_nm_film_percent": 25, "absorption_of_a_small_sphere_in_water_um2_per_um3": {"400 to 700 nm": 5.0, "700 to 1350 nm": 0.99}, "mean_interband_ε2_from_800_to_2500_nm": 3.1}, "ground_state": {"method": "r²SCAN", "program": "dft", "energy_above_hull_meV_per_atom": 164, "magnetic_order": "none"}, "notes_on_the_results": {"notes": ["In this method it is a semimetal, whose few free carriers depend on how the Fermi level is smeared. Their plasma energy comes out about 0.2 eV, which is too rough to count as a value, and the plasmon gets none either.", "Up to 8 eV, the mean ε₂ of the transitions between bands has local peaks of 25 at 3.3 eV and 17 at 4.8 eV. It is already over 1 at 0.3 eV, the lowest energy that is looked at, so no onset is given.", "The absorption of a small sphere of it in water has no strong, clear peak between 0.5 and 5 eV, but rises to 36 μm² per μm³ by 5 eV. The sphere's plasmon needs ε₁ near −3.5 and a small ε₂.", "The remaining notes are on the crystal's structure and ground state.", "The crystal lies 164 meV per atom above another structure of this formula, a measured one (COD 9008845) in space group F-43m.", "The ground state's bands, in r²SCAN, touch or overlap only slightly, and that functional can close a real gap."]}, "run_times": {"this_property": ["r²SCAN single point with independent-particle optics (16 atoms, 250 k-points, 96 empty bands): 30 min on 4 vCPUs (AMD EPYC)."]}}